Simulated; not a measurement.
{"formula": "La3FeGaS7", "space_group": "P6_3", "property": "refractive index and optical absorption", "method": {"name": "r²SCAN by independent particles, moved to HSE06's gap, without excitons, local fields, phonons or spin–orbit coupling", "program": "dft", "known_error": "We have no test on magnets, and in our tests on 54 other crystals with direct gaps over 1.2 eV, it missed the refractive index measured below the gap by 3% on average."}, "notes": ["HSE06 can open a false gap in a magnetic chalcogenide, pnictide or intermetallic compound of V, Cr, Fe, Co or Ni that is really a metal, or make a real gap far too wide: in one of our tests three times the measured one.", "The onsets share the error of HSE06's gap. In our tests on 44 magnetic insulators of 3d metals, HSE06 missed the measured gap, mostly an edge of absorption, by 0.7 eV on average, and was usually too wide.", "The remaining notes are on the crystal's structure and ground state.", "r²SCAN can choose the wrong magnetic order, or give one to a crystal that really has none."], "caution": "Some of these results are doubtful; see the notes after them.", "values": {"refractive_index_at_long_wavelengths": 2.37, "electronic_permittivity": 5.61, "refractive_index_at_589_nm": 2.46, "refractive_index_at_589_nm_by_polarisation": {"across c": 2.46, "along c": 2.47}, "birefringence_at_long_wavelengths": 0.017, "birefringence_at_589_nm": 0.021, "abbe_number": 20, "onset_of_direct_absorption_at_1_per_μm_eV": 3.61, "onset_above_band_gap_eV": 0.98, "onset_of_direct_absorption_at_10_per_μm_eV": 3.82, "direct_absorption_at_589_nm_per_μm": 0, "efficiency_of_an_ideal_solar_cell_0.5_μm_thick_by_direct_absorption_percent": 1.5}, "structure": {"cell": {"a": 10.194, "c": 6.095}, "sites": [["La", "6c", 0.1426, 0.3738, 0], ["Fe", "2a", 0, 0, 0.207], ["Ga", "2b", "1/3", "2/3", 0.5801], ["S", "2b", "1/3", "2/3", 0.2133], ["S", "6c", 0.0886, 0.2287, 0.451], ["S", "6c", 0.0983, 0.5791, 0.7264]], "relaxed_in": "r²SCAN", "starting_structure": "a measured one from the Crystallography Open Database"}, "ground_state": {"method": "r²SCAN", "program": "dft", "energy_above_hull_meV_per_atom": 0, "magnetic_order": "antiferromagnetic", "kind_of_order_is_decided_in_this_method": false}, "notes_on_the_results": {"notes": ["Every transition is moved up by 1.99 eV, which makes the least direct gap 2.93 eV, as in HSE06. The band gap in HSE06 is 2.63 eV, and without phonons nothing is absorbed between the two.", "The transition across r²SCAN's least direct gap, at M, is forbidden or nearly so: its Kane energy 2|p|²/m is under 0.01 eV. The first transition at that point whose mean Kane energy is 1 eV or more lies 3.02 eV higher.", "Direct absorption that is under 1 per μm, but can still matter in a thick piece, begins at the least direct gap of 2.93 eV.", "Some polarisation reaches 1 per μm at 3.59 eV, and at 3.79 eV all of them do, a spread of 0.20 eV. By axis, it is first reached at 3.64 eV across c and 3.59 eV along c.", "Up to 10 eV, the mean ε₂, smoothed, has peaks of 1.4 at 3.9 eV and 9.0 at 8.6 eV.", "Sunlight (AM1.5G) offers 4.8 mA/cm² above the band gap of 2.63 eV, of which a film 500 nm thick on a mirror, with no reflection at its front, absorbs 0.7 by direct transitions. With only the radiative loss of a perfect absorber with that gap, a film's efficiency would be 1.5%. With so indirect a gap a real film also absorbs with a phonon's help, as silicon does, and could be far more efficient. That is as uncertain as the absorption near the edge.", "The shift exceeds the gap that it corrects, so the strength of the absorption near the edge is uncertain. Where that absorption is strong, the index is uncertain too, even at long wavelengths. In a magnet one shift for all transitions is crude, and those within an ion's own shell, which colour many such crystals, are missing. Its magnetic order, with its orbitals, has less symmetry than the given structure, and so adds to any difference between polarisations. Domains, or warmth, would average that part out. r²SCAN misplaces the f levels of La, so the transitions from or to them are unreliable.", "The order of its spins splits polarisations that the given structure makes alike, so the spread of the onsets is unsure, and the birefringence may owe something to that order.", "The remaining notes are on the crystal's structure and ground state.", "The magnetic order is undecided, since the states that were compared may fill their orbitals differently.", "A distortion to a lower symmetry strains the crystal by up to 0.6% and shifts atoms by up to 0.04 Å, which is averaged out in the structure that is given.", "Without a U, the gap in r²SCAN of a compound with moments on an open d shell can be several times too narrow."]}, "run_times": {"this_property": ["HSE06 single point with band energies (24 atoms, 12 k-points, bands at 1 k-point, spin-polarised): 2.5 min on 16 vCPUs (AMD EPYC).", "r²SCAN single point with independent-particle optics, 2 runs (24 atoms, 80 k-points, spin-polarised): 4.1 min (1 k-point for the optics, 117 empty bands) and 68 min (184 empty bands) on 16 vCPUs (AMD EPYC).", "Together these used 20 vCPU-hours."]}}